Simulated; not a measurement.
{"formula": "SrBi2Nb2O9", "space_group": "Cmc2_1", "property": "shifts of the vibrations at Γ with pressure", "method": {"name": "harmonic modes at Γ, from force constants by perturbation theory in r²SCAN, in cells with 2% less and more volume, with the shape and atoms relaxed", "program": "The DFT code, with our own scripts for the modes and their slopes", "known_error": "In our tests on 14 insulators without moments, half of 62 measured slopes, all under 10 cm⁻¹ per GPa, were met within 0.4, and nine in ten within 1.1."}, "notes": ["A Grüneisen parameter is −d ln ν/d ln V, and a slope is that times the frequency over the bulk modulus, both at zero pressure and 0 K.", "Under 50 cm⁻¹ neither a Grüneisen parameter nor a slope counts as a value, since a small error in the forces can change them much.", "In our tests, two codes' Grüneisen parameters differed by up to 0.15 for lines above 170 cm⁻¹, and mostly by up to 0.4 for those from 90 to 150, and none under 90 was compared. For a line near 90 cm⁻¹ that pressure softens fast, they were −5.9 and −4.4.", "Polar modes are taken at their transverse frequencies.", "The vibrations are calculated without spin–orbit coupling, which can shift them with such heavy atoms."], "caution": "Some of these results are doubtful; see the notes after them.", "structure": {"cell": {"a": 24.981, "b": 5.573, "c": 5.591}, "sites": [["Sr", "4a", 0, 0.25, 0], ["Bi", "8b", 0.1998, 0.2188, 0.078], ["Nb", "8b", 0.0835, 0.2504, 0.4966], ["O", "4a", 0, 0.297, 0.4636], ["O", "8b", 0.0675, 0.0188, 0.7378], ["O", "8b", 0.0847, 0.4754, 0.1987], ["O", "8b", 0.1567, 0.1833, 0.4613], ["O", "8b", 0.2501, 0.479, 0.2829]], "relaxed_in": "r²SCAN", "starting_structure": "a calculated one from the Materials Project"}, "values": {"highest_mode_slope_cm-1_per_GPa": 6.3, "highest_mode_gruneisen_parameter": 0.51, "least_gruneisen_parameter_of_modes_from_50_cm-1": null, "modes": [{"frequency_cm-1": 39, "symmetry": "B1", "allowed_in": "Raman and infrared", "gruneisen_parameter": null, "slope_cm-1_per_GPa": null, "kinetic_energy_and_motion": "Bi 55%, O 32%"}, {"frequency_cm-1": 44, "symmetry": "B2", "allowed_in": "Raman and infrared", "gruneisen_parameter": null, "slope_cm-1_per_GPa": null, "kinetic_energy_and_motion": "Bi 50%, Nb 23%"}, {"frequency_cm-1": 46, "symmetry": "A2", "allowed_in": "Raman", "gruneisen_parameter": null, "slope_cm-1_per_GPa": null, "kinetic_energy_and_motion": "Bi 86%"}, {"frequency_cm-1": 50, "symmetry": "A1", "allowed_in": "Raman and infrared", "gruneisen_parameter": null, "slope_cm-1_per_GPa": null, "kinetic_energy_and_motion": "Bi 59%, Nb 18%"}, {"frequency_cm-1": 73, "symmetry": "B1", "allowed_in": "Raman and infrared", "gruneisen_parameter": 0.7, "slope_cm-1_per_GPa": 0.7, "kinetic_energy_and_motion": "Bi 80%"}, {"frequency_cm-1": 76, "symmetry": "A1", "allowed_in": "Raman and infrared", "gruneisen_parameter": 1.1, "slope_cm-1_per_GPa": 1.2, "kinetic_energy_and_motion": "Bi 70%"}, {"frequency_cm-1": 81, "symmetry": "A2", "allowed_in": "Raman", "gruneisen_parameter": -1.0, "slope_cm-1_per_GPa": -1.1, "kinetic_energy_and_motion": "Bi 98%"}, {"frequency_cm-1": 81, "symmetry": "B2", "allowed_in": "Raman and infrared", "gruneisen_parameter": -0.8, "slope_cm-1_per_GPa": -0.9, "kinetic_energy_and_motion": "Bi 86%"}, {"frequency_cm-1": 94, "symmetry": "A1", "allowed_in": "Raman and infrared", "gruneisen_parameter": null, "slope_cm-1_per_GPa": null, "kinetic_energy_and_motion": "O 66%, Sr 19%"}, {"frequency_cm-1": 99, "symmetry": "B1", "allowed_in": "Raman and infrared", "gruneisen_parameter": 0.5, "slope_cm-1_per_GPa": 0.7, "kinetic_energy_and_motion": "O 65%, Nb 29%"}, {"frequency_cm-1": 101, "symmetry": "A2", "allowed_in": "Raman", "gruneisen_parameter": 0.8, "slope_cm-1_per_GPa": 1.1, "kinetic_energy_and_motion": "Bi 61%, Nb 26%"}, {"frequency_cm-1": 108, "symmetry": "A2", "allowed_in": "Raman", "gruneisen_parameter": 0.3, "slope_cm-1_per_GPa": 0.5, "kinetic_energy_and_motion": "Nb 44%, Bi 36%"}, {"frequency_cm-1": 121, "symmetry": "A1", "allowed_in": "Raman and infrared", "gruneisen_parameter": null, "slope_cm-1_per_GPa": null, "kinetic_energy_and_motion": "Bi 59%, O 34%"}, {"frequency_cm-1": 124, "symmetry": "B1", "allowed_in": "Raman and infrared", "gruneisen_parameter": -0.4, "slope_cm-1_per_GPa": -0.6, "kinetic_energy_and_motion": "Nb 52%, O 37%"}, {"frequency_cm-1": 130, "symmetry": "B2", "allowed_in": "Raman and infrared", "gruneisen_parameter": -0.5, "slope_cm-1_per_GPa": -0.9, "kinetic_energy_and_motion": "O 50%, Sr 42%"}, {"frequency_cm-1": 137, "symmetry": "A2", "allowed_in": "Raman", "gruneisen_parameter": 1.0, "slope_cm-1_per_GPa": 2.0, "kinetic_energy_and_motion": "Sr 85%"}, {"frequency_cm-1": 139, "symmetry": "B2", "allowed_in": "Raman and infrared", "gruneisen_parameter": -0.1, "slope_cm-1_per_GPa": -0.3, "kinetic_energy_and_motion": "Sr 52%, O 40%"}, {"frequency_cm-1": 140, "symmetry": "B1", "allowed_in": "Raman and infrared", "gruneisen_parameter": 1.6, "slope_cm-1_per_GPa": 3.2, "kinetic_energy_and_motion": "Bi 75%, O 20%"}, {"frequency_cm-1": 144, "symmetry": "A1", "allowed_in": "Raman and infrared", "gruneisen_parameter": 0.9, "slope_cm-1_per_GPa": 1.9, "kinetic_energy_and_motion": "O 63%, Sr 21%"}, {"frequency_cm-1": 150, "symmetry": "A2", "allowed_in": "Raman", "gruneisen_parameter": -0.4, "slope_cm-1_per_GPa": -0.8, "kinetic_energy_and_motion": "Nb 58%, O 30%"}, {"frequency_cm-1": 152, "symmetry": "A1", "allowed_in": "Raman and infrared", "gruneisen_parameter": 1.1, "slope_cm-1_per_GPa": 2.2, "kinetic_energy_and_motion": "Sr 64%, O 32%"}, {"frequency_cm-1": 152, "symmetry": "B2", "allowed_in": "Raman and infrared", "gruneisen_parameter": 1.2, "slope_cm-1_per_GPa": 2.6, "kinetic_energy_and_motion": "Bi 87%"}, {"frequency_cm-1": 158, "symmetry": "B1", "allowed_in": "Raman and infrared", "gruneisen_parameter": 1.4, "slope_cm-1_per_GPa": 3.0, "kinetic_energy_and_motion": "O 77%"}, {"frequency_cm-1": 162, "symmetry": "B2", "allowed_in": "Raman and infrared", "gruneisen_parameter": 1.1, "slope_cm-1_per_GPa": 2.6, "kinetic_energy_and_motion": "Sr 61%, O 19%, Nb 17%"}, {"frequency_cm-1": 167, "symmetry": "A1", "allowed_in": "Raman and infrared", "gruneisen_parameter": 0.9, "slope_cm-1_per_GPa": 2.1, "kinetic_energy_and_motion": "Sr 45%, O 35%, Nb 18%"}, {"frequency_cm-1": 179, "symmetry": "B1", "allowed_in": "Raman and infrared", "gruneisen_parameter": 1.53, "slope_cm-1_per_GPa": 3.8, "kinetic_energy_and_motion": "Sr 56%, Nb 27%, O 16%"}, {"frequency_cm-1": 180, "symmetry": "A1", "allowed_in": "Raman and infrared", "gruneisen_parameter": 1.02, "slope_cm-1_per_GPa": 2.6, "kinetic_energy_and_motion": "Nb 47%, O 43%"}, {"frequency_cm-1": 202, "symmetry": "A2", "allowed_in": "Raman", "gruneisen_parameter": -1.53, "slope_cm-1_per_GPa": -4.3, "kinetic_energy_and_motion": "O 72%, Nb 26%"}, {"frequency_cm-1": 207, "symmetry": "B2", "allowed_in": "Raman and infrared", "gruneisen_parameter": -1.05, "slope_cm-1_per_GPa": -3.0, "kinetic_energy_and_motion": "O 74%, Nb 18%"}, {"frequency_cm-1": 209, "symmetry": "A1", "allowed_in": "Raman and infrared", "gruneisen_parameter": 0.18, "slope_cm-1_per_GPa": 0.5, "kinetic_energy_and_motion": "O 63%, Bi 32%"}, {"frequency_cm-1": 224, "symmetry": "B2", "allowed_in": "Raman and infrared", "gruneisen_parameter": -0.36, "slope_cm-1_per_GPa": -1.1, "kinetic_energy_and_motion": "O 63%, Nb 28%"}, {"frequency_cm-1": 225, "symmetry": "A1", "allowed_in": "Raman and infrared", "gruneisen_parameter": -0.84, "slope_cm-1_per_GPa": -2.6, "kinetic_energy_and_motion": "O 75%, Nb 17%"}, {"frequency_cm-1": 228, "symmetry": "B1", "allowed_in": "Raman and infrared", "gruneisen_parameter": -0.47, "slope_cm-1_per_GPa": -1.5, "kinetic_energy_and_motion": "O 86%"}, {"frequency_cm-1": 231, "symmetry": "B2", "allowed_in": "Raman and infrared", "gruneisen_parameter": 0.12, "slope_cm-1_per_GPa": 0.4, "kinetic_energy_and_motion": "O 69%, Nb 28%"}, {"frequency_cm-1": 239, "symmetry": "A2", "allowed_in": "Raman", "gruneisen_parameter": -0.73, "slope_cm-1_per_GPa": -2.4, "kinetic_energy_and_motion": "O 87%"}, {"frequency_cm-1": 243, "symmetry": "B2", "allowed_in": "Raman and infrared", "gruneisen_parameter": 2.45, "slope_cm-1_per_GPa": 8.3, "kinetic_energy_and_motion": "O 88%"}, {"frequency_cm-1": 248, "symmetry": "A2", "allowed_in": "Raman", "gruneisen_parameter": -0.01, "slope_cm-1_per_GPa": 0.0, "kinetic_energy_and_motion": "O 89%"}, {"frequency_cm-1": 251, "symmetry": "A1", "allowed_in": "Raman and infrared", "gruneisen_parameter": -0.59, "slope_cm-1_per_GPa": -2.1, "kinetic_energy_and_motion": "O 81%"}, {"frequency_cm-1": 264, "symmetry": "B1", "allowed_in": "Raman and infrared", "gruneisen_parameter": -0.92, "slope_cm-1_per_GPa": -3.4, "kinetic_energy_and_motion": "O 87%"}, {"frequency_cm-1": 267, "symmetry": "A2", "allowed_in": "Raman", "gruneisen_parameter": -0.09, "slope_cm-1_per_GPa": -0.3, "kinetic_energy_and_motion": "O 96%"}, {"frequency_cm-1": 271, "symmetry": "B1", "allowed_in": "Raman and infrared", "gruneisen_parameter": 0.59, "slope_cm-1_per_GPa": 2.3, "kinetic_energy_and_motion": "O 88%"}, {"frequency_cm-1": 272, "symmetry": "B2", "allowed_in": "Raman and infrared", "gruneisen_parameter": -0.15, "slope_cm-1_per_GPa": -0.6, "kinetic_energy_and_motion": "O 51%, Nb 48%"}, {"frequency_cm-1": 276, "symmetry": "A1", "allowed_in": "Raman and infrared", "gruneisen_parameter": 0.59, "slope_cm-1_per_GPa": 2.3, "kinetic_energy_and_motion": "O 82%, Nb 17%"}, {"frequency_cm-1": 304, "symmetry": "A2", "allowed_in": "Raman", "gruneisen_parameter": 1.59, "slope_cm-1_per_GPa": 6.8, "kinetic_energy_and_motion": "O 97%"}, {"frequency_cm-1": 306, "symmetry": "A1", "allowed_in": "Raman and infrared", "gruneisen_parameter": 0.24, "slope_cm-1_per_GPa": 1.0, "kinetic_energy_and_motion": "O 95%"}, {"frequency_cm-1": 309, "symmetry": "B1", "allowed_in": "Raman and infrared", "gruneisen_parameter": 1.85, "slope_cm-1_per_GPa": 8.0, "kinetic_energy_and_motion": "Nb 68%, O 31%"}, {"frequency_cm-1": 309, "symmetry": "B2", "allowed_in": "Raman and infrared", "gruneisen_parameter": 0.3, "slope_cm-1_per_GPa": 1.3, "kinetic_energy_and_motion": "O 93%"}, {"frequency_cm-1": 325, "symmetry": "A1", "allowed_in": "Raman and infrared", "gruneisen_parameter": 1.21, "slope_cm-1_per_GPa": 5.5, "kinetic_energy_and_motion": "O 54%, Nb 42%"}, {"frequency_cm-1": 325, "symmetry": "B2", "allowed_in": "Raman and infrared", "gruneisen_parameter": 0.6, "slope_cm-1_per_GPa": 2.8, "kinetic_energy_and_motion": "O 97%"}, {"frequency_cm-1": 327, "symmetry": "A2", "allowed_in": "Raman", "gruneisen_parameter": 1.43, "slope_cm-1_per_GPa": 6.5, "kinetic_energy_and_motion": "Nb 70%, O 29%"}, {"frequency_cm-1": 329, "symmetry": "B1", "allowed_in": "Raman and infrared", "gruneisen_parameter": 0.17, "slope_cm-1_per_GPa": 0.8, "kinetic_energy_and_motion": "O 71%, Nb 27%"}, {"frequency_cm-1": 351, "symmetry": "A1", "allowed_in": "Raman and infrared", "gruneisen_parameter": 0.13, "slope_cm-1_per_GPa": 0.6, "kinetic_energy_and_motion": "O 91%"}, {"frequency_cm-1": 359, "symmetry": "B1", "allowed_in": "Raman and infrared", "gruneisen_parameter": 0.67, "slope_cm-1_per_GPa": 3.4, "kinetic_energy_and_motion": "O 98%"}, {"frequency_cm-1": 362, "symmetry": "B2", "allowed_in": "Raman and infrared", "gruneisen_parameter": 0.21, "slope_cm-1_per_GPa": 1.1, "kinetic_energy_and_motion": "Nb 53%, O 44%"}, {"frequency_cm-1": 365, "symmetry": "A2", "allowed_in": "Raman", "gruneisen_parameter": 0.06, "slope_cm-1_per_GPa": 0.3, "kinetic_energy_and_motion": "O 99%"}, {"frequency_cm-1": 409, "symmetry": "A1", "allowed_in": "Raman and infrared", "gruneisen_parameter": -0.5, "slope_cm-1_per_GPa": -2.8, "kinetic_energy_and_motion": "O 98%"}, {"frequency_cm-1": 419, "symmetry": "B1", "allowed_in": "Raman and infrared", "gruneisen_parameter": 0.76, "slope_cm-1_per_GPa": 4.5, "kinetic_energy_and_motion": "O 92%"}, {"frequency_cm-1": 419, "symmetry": "A2", "allowed_in": "Raman", "gruneisen_parameter": 0.49, "slope_cm-1_per_GPa": 2.9, "kinetic_energy_and_motion": "O 100%"}, {"frequency_cm-1": 426, "symmetry": "A1", "allowed_in": "Raman and infrared", "gruneisen_parameter": 0.22, "slope_cm-1_per_GPa": 1.3, "kinetic_energy_and_motion": "O 89%"}, {"frequency_cm-1": 433, "symmetry": "B2", "allowed_in": "Raman and infrared", "gruneisen_parameter": 0.42, "slope_cm-1_per_GPa": 2.5, "kinetic_energy_and_motion": "O 92%"}, {"frequency_cm-1": 439, "symmetry": "A2", "allowed_in": "Raman", "gruneisen_parameter": 1.06, "slope_cm-1_per_GPa": 6.5, "kinetic_energy_and_motion": "O 98%"}, {"frequency_cm-1": 442, "symmetry": "B2", "allowed_in": "Raman and infrared", "gruneisen_parameter": 0.41, "slope_cm-1_per_GPa": 2.5, "kinetic_energy_and_motion": "O 98%"}, {"frequency_cm-1": 445, "symmetry": "A2", "allowed_in": "Raman", "gruneisen_parameter": 0.42, "slope_cm-1_per_GPa": 2.6, "kinetic_energy_and_motion": "O 88%; stretches Nb–O"}, {"frequency_cm-1": 448, "symmetry": "A1", "allowed_in": "Raman and infrared", "gruneisen_parameter": 0.63, "slope_cm-1_per_GPa": 3.9, "kinetic_energy_and_motion": "O 90%"}, {"frequency_cm-1": 456, "symmetry": "B2", "allowed_in": "Raman and infrared", "gruneisen_parameter": 0.08, "slope_cm-1_per_GPa": 0.5, "kinetic_energy_and_motion": "O 97%"}, {"frequency_cm-1": 487, "symmetry": "B1", "allowed_in": "Raman and infrared", "gruneisen_parameter": 0.14, "slope_cm-1_per_GPa": 1.0, "kinetic_energy_and_motion": "O 99%; stretches Nb–O"}, {"frequency_cm-1": 513, "symmetry": "B2", "allowed_in": "Raman and infrared", "gruneisen_parameter": 0.38, "slope_cm-1_per_GPa": 2.7, "kinetic_energy_and_motion": "O 96%"}, {"frequency_cm-1": 544, "symmetry": "A2", "allowed_in": "Raman", "gruneisen_parameter": 0.41, "slope_cm-1_per_GPa": 3.1, "kinetic_energy_and_motion": "O 97%; stretches Nb–O"}, {"frequency_cm-1": 553, "symmetry": "A2", "allowed_in": "Raman", "gruneisen_parameter": 0.39, "slope_cm-1_per_GPa": 3.0, "kinetic_energy_and_motion": "O 97%; stretches Nb–O"}, {"frequency_cm-1": 566, "symmetry": "B2", "allowed_in": "Raman and infrared", "gruneisen_parameter": 0.79, "slope_cm-1_per_GPa": 6.2, "kinetic_energy_and_motion": "O 99%; stretches Nb–O"}, {"frequency_cm-1": 570, "symmetry": "B1", "allowed_in": "Raman and infrared", "gruneisen_parameter": 0.21, "slope_cm-1_per_GPa": 1.7, "kinetic_energy_and_motion": "O 98%; stretches Nb–O"}, {"frequency_cm-1": 589, "symmetry": "A1", "allowed_in": "Raman and infrared", "gruneisen_parameter": 0.14, "slope_cm-1_per_GPa": 1.1, "kinetic_energy_and_motion": "O 97%; stretches Nb–O"}, {"frequency_cm-1": 619, "symmetry": "B1", "allowed_in": "Raman and infrared", "gruneisen_parameter": 0.0, "slope_cm-1_per_GPa": 0.0, "kinetic_energy_and_motion": "O 92%; stretches Nb–O"}, {"frequency_cm-1": 626, "symmetry": "B2", "allowed_in": "Raman and infrared", "gruneisen_parameter": 1.09, "slope_cm-1_per_GPa": 9.5, "kinetic_energy_and_motion": "O 86%; stretches Nb–O"}, {"frequency_cm-1": 631, "symmetry": "A2", "allowed_in": "Raman", "gruneisen_parameter": 0.75, "slope_cm-1_per_GPa": 6.6, "kinetic_energy_and_motion": "O 89%; stretches Nb–O"}, {"frequency_cm-1": 636, "symmetry": "B1", "allowed_in": "Raman and infrared", "gruneisen_parameter": 0.14, "slope_cm-1_per_GPa": 1.2, "kinetic_energy_and_motion": "O 87%; stretches Nb–O"}, {"frequency_cm-1": 644, "symmetry": "A1", "allowed_in": "Raman and infrared", "gruneisen_parameter": 0.21, "slope_cm-1_per_GPa": 1.9, "kinetic_energy_and_motion": "O 85%; stretches Nb–O"}, {"frequency_cm-1": 736, "symmetry": "B1", "allowed_in": "Raman and infrared", "gruneisen_parameter": 0.44, "slope_cm-1_per_GPa": 4.5, "kinetic_energy_and_motion": "O 97%; stretches Nb–O"}, {"frequency_cm-1": 783, "symmetry": "A1", "allowed_in": "Raman and infrared", "gruneisen_parameter": 0.51, "slope_cm-1_per_GPa": 5.5, "kinetic_energy_and_motion": "O 87%; stretches Nb–O"}, {"frequency_cm-1": 885, "symmetry": "B2", "allowed_in": "Raman and infrared", "gruneisen_parameter": 0.55, "slope_cm-1_per_GPa": 6.8, "kinetic_energy_and_motion": "O 99%; stretches Nb–O"}, {"frequency_cm-1": 885, "symmetry": "A2", "allowed_in": "Raman", "gruneisen_parameter": 0.51, "slope_cm-1_per_GPa": 6.3, "kinetic_energy_and_motion": "O 99%; stretches Nb–O"}], "bulk_modulus_GPa": 71, "percent_change_of_axes_for_1_percent_of_volume": {"a": 0.41, "b": 0.23, "c": 0.36}}, "ground_state": {"method": "r²SCAN", "program": "dft", "energy_above_hull_meV_per_atom": 0, "magnetic_order": "none"}, "notes_on_the_results": {"notes": ["The lines at 39, 46, 94 and 121 cm⁻¹ move too unevenly on the two sides to have a single slope. Squeezing and stretching give Grüneisen parameters of −3.98 and −8.23 at 39 cm⁻¹; −1.65 and −6.61 at 46 cm⁻¹; 2.81 and 0.56 at 94 cm⁻¹; 2.47 and 1.13 at 121 cm⁻¹. Any other figure for such a line is the mean of the two sides', and counts as no value.", "A separate calculation of its harmonic spectrum, by frozen waves, found no imaginary mode at its own wavevectors.", "The remaining notes are on the crystal's structure and ground state.", "Without spin–orbit coupling, a wide gap in r²SCAN of an oxide of Bi is typically within about 10% of the measured edge of absorption."]}, "run_times": {"this_property": ["r²SCAN relaxation in a fixed cell, 8 runs (28 atoms, 100 k-points): from 45 s (4 steps) to 2.7 min (7 steps) on 16 vCPUs, summing to 9.7 min.", "r²SCAN DFPT Γ-point phonons with their ground state, 3 runs (28 atoms, 48 k-points): 72 to 79 s each on 16 vCPUs (AMD EPYC), summing to 3.7 min.", "Together these used 3.6 vCPU-hours."]}}